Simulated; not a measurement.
{"material": "P4₁2₁2 Ti₅Si₄(101) on R-3c Ni₃C(10-14)", "family": "joints between two conductors", "design": {"substrate": "Ni3C", "film": "Ti5Si4", "fit": 1}, "method": "One abrupt interface between two stoichiometric slabs in vacuum, at 0 K, with the film strained to the substrate. Indices are on the axes of each space group's standard setting. Each crystal was relaxed beforehand in r²SCAN+rVV10 in VASP. The learned potential PET-MAD ranked its faces and endings, and with D3 chose the arrangement, and but for magnetic metals and some other magnets set the film's thinning and inner displacements and each slab's far face, which DFT holds as they are. r²SCAN+rVV10 in our DFT code (PAW, 480 eV, dipole correction) relaxed up to 6 Å on each side of the interface, and the same atoms of each slab alone, for up to three pairs of endings. The values are those of the pair with the highest work of separation less the cost of its two cuts, which is the potential's less what the bare slabs gain in DFT.", "check_against_measurements": {"summary": "The works were compared with published values for 30 pairs. The 6 pairs of solid elements, whose values rest on estimated surface energies, were 0.27 J/m² off (root mean square), but the 24 of a metal on a carbide, nitride or boride, mostly measured as liquid drops and then raised by 28% (the median by which the solid metals' calculated surface energies exceed their liquids' measured surface tensions), were 1.3 J/m² too high on average, and their differences hardly beat predicting none (1.15 against 1.26 J/m²). The work functions of 41 faces, nearly all of elements, were 0.31 eV off, and 0.11 eV too low on average. Works between other compounds, and the distance, are unchecked. About a fifth of the library was added after this comparison: most of its magnets, ordered alloys and semimetals, every crystal of over 24 atoms, and those with Pr, Nd or a noble gas.", "properties": {"work of separation": {"bar": "missed, with an error in a change of 1.18 J/m², against a bar of 0.45 and 1.44 for predicting no change", "least_change_taken_as_resolved": "1.45 J/m²"}, "contact potential": {"bar": "missed, with an error in a change of 0.41 eV, against a bar of 0.30 and 0.82 for predicting no change", "least_change_taken_as_resolved": "0.45 eV"}}}, "warnings": ["Only those faces of Ti₅Si₄ that have small cells were tried, so it may have one of lower energy.", "Nothing tests how far the two crystals would react in time, or whether this interface could be grown. Other faces, endings or oxygen contents can give very different values."], "caution": "Some of these results are doubtful; see the notes after them.", "substrate": {"formula": "Ni3C", "space_group": "R-3c", "lattice_lengths_A": [4.548, 4.548, 12.779], "face": "(10-14)", "cells_in_the_ending": 1, "outer_planes_before_relaxing": "Ni₂, Ni₂ at 0.9 Å, Ni₂C₂ at 1.7 Å, Ni₂ at 2.5 Å", "on_the_relaxed_bare_face": "each element's outermost atom lies at a depth of 0.0 Å for Ni and 1.4 Å for C", "bare_work_function_eV": 4.35}, "film": {"formula": "Ti5Si4", "space_group": "P4_12_12", "lattice_lengths_A": [6.679, 6.679, 12.144], "face": "(101)", "cells_in_the_ending": 1, "outer_planes_before_relaxing": "Si₃, TiSi at 0.5 Å, Ti₂Si at 1.0 Å, Ti₄ at 1.6 Å (the cut goes through a plane of Si₄, and leaves it partly filled, with Si₃)", "on_the_relaxed_bare_face": "each element's outermost atom lies at a depth of 0.0 Å for Si and 0.5 Å for Ti", "note": "The lattice lengths are the unstrained crystal's, and the bare levels the strained film's.", "bare_work_function_eV": 4.77}, "fit": "1 cell of Ti₅Si₄(101) on 3 of Ni₃C(10-14), with [010] along [20-2-1], in 92.3 Å² and 192 atoms; the film is strained by +1.2% and −1.6% in the plane and +0.2% along its normal", "values": {"work_of_separation_J_per_m2": 4.44, "shortest_distance_across_A": 2.19, "contact_potential_eV": 0.41}, "standard_errors": {"work_of_separation_J_per_m2": 0.18, "contact_potential_eV": 0.37, "shortest_distance_across_A": 0.07}, "definitions": {"work_of_separation_J_per_m2": "The energy to part the interface into two relaxed slabs, with the film still strained.", "shortest_distance_across_A": "The shortest distance between an atom of the substrate and one of the film.", "contact_potential_eV": "The film's work function less the substrate's, on the bare faces that join.", "standard_errors": "Rough allowances for tied endings, a field in a slab, charge in r²SCAN's bands or a semimetal's gap on the k-mesh. They aren't statistical, and leave out the method's own error."}, "search": ["the learned potential PET-MAD, with D3's dispersion, relaxed 126 placings of 9 pairs of endings, and has a work of separation of 4.71 J/m² for this one", "Ni₃C ends, before relaxing and in one cell of its face, in Ni₂, Ni₂ at 0.9 Å, Ni₂C₂ at 1.7 Å, Ni₂ at 2.5 Å", "Ti₅Si₄ ends, before relaxing and in one cell of its face, in Si₃, TiSi at 0.5 Å, Ti₂Si at 1.0 Å, Ti₄ at 1.6 Å (the cut goes through a plane of Si₄, and leaves it partly filled, with Si₃)", "Ti₅Si₄ is chiral, and the search may have laid it in either hand"], "other_endings": ["in the same DFT with Ti₅Si₄ ending in TiSi, Si at 0.4 Å, Ti₂Si at 0.9 Å, Ti₄ at 1.4 Å (the cut goes through a plane of TiSi₄, and leaves it partly filled, with TiSi), which ranks 0.06 J/m² behind: contact potential +0.11 eV and work of separation 4.38 J/m², with a bare work function of 4.46 eV for Ti₅Si₄ and Ti–C nearest across (its joined cell's furthest atom, of Ni, moved 1.93 Å; less sure, for a rearranged joined cell and the start of a reaction or of mixing)", "in the same DFT with Ni₃C ending in Ni₂, Ni₂C₂ at 0.8 Å, Ni₂ at 1.6 Å, Ni₂ at 2.5 Å and Ti₅Si₄ ending in TiSi, Si at 0.4 Å, Ti₂Si at 0.9 Å, Ti₄ at 1.4 Å (the cut goes through a plane of TiSi₄, and leaves it partly filled, with TiSi), which ranks 0.17 J/m² behind: contact potential −0.33 eV and work of separation 4.07 J/m², with a bare work function of 4.79 eV for Ni₃C, a bare work function of 4.46 eV for Ti₅Si₄ and Si–C nearest across (its joined cell's furthest atom, of C, moved 0.82 Å)", "another pair of endings ties with the first, in this ranking or in the potential's alone, so its values could have come first"], "bonding": "shortest distance across 2.19 Å (Si–Ni, the film's atom first); contacts within 1.17 times their covalent radii and 0.7 Å of both atoms' shortest: Si–Ni 26.0 per nm² at 2.19–2.68 Å, Ti–Ni 21.7 per nm² at 2.28–2.93 Å", "structure": {"cell_A": [[0.0, 6.762, 0.0], [-13.644, 0.0, 0.0], [0.0, 0.0, 38.4]], "symbols": "Ni Ni C C Ni Ni Ni Ni Ni Ni C C Ni Ni Ni Ni Ni Ni C C Ni Ni Ni Ni Ni Ni C C Ni Ni Ni Ni Ni Ni C C Ni Ni Ni Ni Ni Ni C C Ni Ni Ni Ni Ni Ni C C Ni Ni Ni Ni Ni Ni C C Ni Ni Ni Ni Ni Ni C C Ni Ni Ni Ni Ni Ni C C Ni Ni Ni Ni Ni Ni C C Ni Ni Ni Ni Ni Ni C C Ni Ni Ni Ni Ni Ni C C Ni Ni Ni Ni Ni Ni C C Ni Ni Ni Ni Ni Ni C C Ni Ni Ni Ni Si Ti Si Ti Ti Si Ti Ti Ti Ti Ti Ti Si Si Si Ti Si Si Ti Si Si Si Ti Ti Ti Ti Ti Ti Si Ti Ti Si Ti Si Si Si Si Ti Si Ti Ti Si Ti Ti Ti Ti Ti Ti Si Si Si Ti Si Si Ti Si Si Si Ti Ti Ti Ti Ti Ti Si Ti Ti Si Ti Si Si Si", "substrate_atoms": 120, "positions_from_the_learned_potential_A": [[-6.16, 3.35, 7.52], [-7.49, 6.74, 7.52], [-6.77, 1.64, 7.38], [-6.88, 5.02, 7.38], [-8.37, 4.32, 8.17], [-5.27, 0.94, 8.17], [-7.59, 2.0, 8.99], [-6.05, 5.39, 8.99], [-8.31, 6.37, 9.87], [-5.34, 2.99, 9.87], [-4.55, 4.68, 9.84], [-4.55, 1.3, 9.84], [-6.08, 0.6, 10.64], [-7.56, 3.98, 10.64], [-5.29, 5.05, 11.51], [-8.35, 1.67, 11.51], [-6.03, 2.66, 12.31], [-7.61, 6.04, 12.31], [-6.82, 0.97, 12.31], [-6.82, 4.35, 12.31], [-8.36, 3.65, 13.12], [-5.29, 0.27, 13.12], [-7.55, 1.33, 13.97], [-6.04, 4.67, 13.98], [-8.24, 5.71, 14.76], [-5.32, 2.24, 14.82], [-4.56, 3.95, 14.84], [-4.51, 0.55, 14.82], [-5.97, 6.53, 15.65], [-7.52, 3.28, 15.56], [-5.3, 4.16, 16.58], [-8.05, 0.92, 16.36], [-5.89, 1.72, 17.48], [-7.59, 5.12, 17.38], [-6.68, 6.76, 17.33], [-6.84, 3.34, 17.26], [-8.44, 2.7, 18.03], [-5.4, 6.0, 18.48], [-7.67, 0.36, 18.88], [-6.35, 3.6, 19.06], [-1.61, 3.35, 7.52], [-2.94, 6.74, 7.52], [-2.22, 1.64, 7.38], [-2.33, 5.02, 7.38], [-3.82, 4.32, 8.17], [-0.73, 0.94, 8.17], [-3.04, 2.0, 8.99], [-1.5, 5.39, 8.99], [-3.76, 6.37, 9.87], [-0.79, 2.99, 9.87], [-13.64, 4.68, 9.84], [-13.64, 1.3, 9.84], [-1.53, 0.6, 10.64], [-3.01, 3.98, 10.64], [-0.74, 5.05, 11.51], [-3.81, 1.67, 11.51], [-1.48, 2.66, 12.31], [-3.07, 6.04, 12.31], [-2.27, 0.97, 12.31], [-2.27, 4.35, 12.31], [-3.81, 3.65, 13.12], [-0.74, 0.27, 13.12], [-3.01, 1.28, 13.99], [-1.59, 4.76, 13.99], [-3.73, 5.62, 14.88], [-0.89, 2.33, 14.77], [-0.09, 4.03, 14.76], [-0.08, 0.66, 14.86], [-1.47, 6.71, 15.89], [-3.06, 3.22, 15.66], [-0.9, 4.32, 16.41], [-3.72, 0.94, 16.48], [-1.58, 1.93, 17.53], [-3.12, 5.37, 17.45], [-2.33, 0.25, 17.62], [-2.44, 3.63, 17.33], [-3.85, 3.26, 18.57], [-1.25, 6.6, 19.31], [-3.52, 0.89, 18.96], [-1.39, 3.98, 18.8], [-10.71, 3.35, 7.52], [-12.04, 6.74, 7.52], [-11.32, 1.64, 7.38], [-11.42, 5.02, 7.38], [-12.92, 4.32, 8.17], [-9.82, 0.94, 8.17], [-12.14, 2.0, 8.99], [-10.6, 5.39, 8.99], [-12.86, 6.37, 9.87], [-9.88, 2.99, 9.87], [-9.1, 4.68, 9.84], [-9.1, 1.3, 9.84], [-10.63, 0.6, 10.64], [-12.11, 3.98, 10.64], [-9.84, 5.05, 11.51], [-12.9, 1.67, 11.51], [-10.58, 2.66, 12.31], [-12.16, 6.04, 12.31], [-11.37, 0.97, 12.31], [-11.37, 4.35, 12.31], [-12.9, 3.65, 13.12], [-9.84, 0.27, 13.12], [-12.19, 1.36, 13.97], [-10.6, 4.73, 13.95], [-12.96, 5.74, 14.7], [-9.85, 2.33, 14.8], [-9.05, 4.02, 14.75], [-9.06, 0.63, 14.8], [-10.69, 0.02, 15.44], [-12.13, 3.46, 15.47], [-9.76, 4.55, 16.33], [-12.98, 1.35, 16.45], [-10.69, 2.37, 17.27], [-12.31, 5.75, 17.06], [-11.37, 0.65, 17.03], [-11.41, 4.08, 16.99], [-12.78, 3.6, 18.16], [-9.77, 0.09, 17.77], [-11.94, 0.9, 18.79], [-10.62, 4.74, 18.54], [-9.85, 1.01, 31.02], [-7.63, 0.01, 30.37], [-12.96, 4.49, 30.43], [-8.67, 3.1, 30.26], [-10.72, 5.59, 29.9], [-2.39, 1.11, 30.01], [-4.93, 0.72, 29.61], [-0.24, 6.66, 29.33], [-11.7, 2.3, 29.73], [-3.0, 5.44, 29.42], [-5.83, 4.44, 28.92], [-1.09, 3.23, 29.17], [-3.64, 2.91, 29.0], [-6.95, 2.0, 28.86], [-8.42, 5.15, 28.69], [-9.32, 1.03, 28.4], [-10.12, 3.52, 28.23], [-11.71, 0.24, 28.06], [-12.46, 4.42, 27.84], [-13.37, 1.9, 27.63], [-1.22, 5.21, 27.54], [-4.53, 6.3, 27.51], [-7.05, 6.69, 27.31], [-2.33, 0.9, 27.25], [-5.14, 2.09, 27.0], [-10.09, 5.61, 26.74], [-7.97, 3.19, 26.7], [-3.35, 4.19, 26.75], [-5.87, 4.66, 26.32], [-11.1, 2.2, 26.17], [-13.27, 6.61, 26.09], [-8.97, 0.8, 25.77], [-0.57, 3.26, 25.61], [-11.97, 4.6, 25.35], [-1.88, 5.66, 25.27], [-3.15, 2.29, 25.23], [-6.71, 1.21, 25.14], [-4.45, 6.68, 24.88], [-9.7, 4.19, 24.7], [-5.4, 3.24, 24.39], [-7.57, 5.59, 24.34], [-12.81, 1.25, 24.15], [-1.7, 0.81, 23.77], [-10.7, 6.55, 23.8], [-8.56, 2.25, 23.77], [-13.54, 5.45, 23.51], [-2.71, 4.32, 23.18], [-11.65, 3.29, 23.2], [-0.53, 2.88, 22.99], [-3.81, 1.88, 22.93], [-5.28, 5.32, 22.89], [-6.19, 1.09, 22.6], [-6.97, 3.67, 22.48], [-8.52, 0.12, 22.3], [-9.33, 4.4, 22.04], [-10.22, 1.75, 21.92], [-11.68, 5.29, 21.67], [-1.49, 6.28, 21.65], [-3.98, 6.68, 21.27], [-12.86, 0.89, 21.51], [-2.14, 2.07, 20.95], [-6.86, 5.7, 20.79], [-4.83, 3.39, 21.14], [-0.18, 4.14, 20.96], [-2.78, 4.61, 20.36], [-7.97, 2.19, 20.63], [-10.02, 6.64, 20.2], [-5.66, 1.27, 19.82], [-11.14, 3.04, 20.06], [-8.65, 4.47, 19.47], [-12.63, 5.63, 19.38], [-0.13, 2.02, 19.37]], "relaxed_positions_A": [[-6.16, 3.35, 7.52], [-7.49, 6.74, 7.52], [-6.77, 1.64, 7.38], [-6.88, 5.02, 7.38], [-8.37, 4.32, 8.17], [-5.27, 0.94, 8.17], [-7.59, 2.0, 8.99], [-6.05, 5.39, 8.99], [-8.31, 6.37, 9.87], [-5.34, 2.99, 9.87], [-4.55, 4.68, 9.84], [-4.55, 1.3, 9.84], [-6.08, 0.6, 10.64], [-7.56, 3.98, 10.64], [-5.29, 5.05, 11.51], [-8.35, 1.67, 11.51], [-6.03, 2.66, 12.31], [-7.61, 6.04, 12.31], [-6.82, 0.97, 12.31], [-6.82, 4.35, 12.31], [-8.36, 3.65, 13.12], [-5.29, 0.27, 13.12], [-7.54, 1.33, 13.97], [-6.05, 4.67, 13.99], [-8.26, 5.72, 14.76], [-5.31, 2.26, 14.81], [-4.55, 3.96, 14.83], [-4.51, 0.57, 14.8], [-6.02, 6.59, 15.6], [-7.5, 3.29, 15.53], [-5.28, 4.22, 16.55], [-8.12, 0.96, 16.4], [-5.87, 1.76, 17.49], [-7.54, 5.17, 17.29], [-6.68, 6.82, 17.29], [-6.8, 3.38, 17.23], [-8.41, 2.79, 18.02], [-5.39, 6.07, 18.46], [-7.69, 0.37, 18.87], [-6.32, 3.69, 19.04], [-1.61, 3.35, 7.52], [-2.94, 6.74, 7.52], [-2.22, 1.64, 7.38], [-2.33, 5.02, 7.38], [-3.82, 4.32, 8.17], [-0.73, 0.94, 8.17], [-3.04, 2.0, 8.99], [-1.5, 5.39, 8.99], [-3.76, 6.37, 9.87], [-0.79, 2.99, 9.87], [-13.64, 4.68, 9.84], [-13.64, 1.3, 9.84], [-1.53, 0.6, 10.64], [-3.01, 3.98, 10.64], [-0.74, 5.05, 11.51], [-3.81, 1.67, 11.51], [-1.48, 2.66, 12.31], [-3.07, 6.04, 12.31], [-2.27, 0.97, 12.31], [-2.27, 4.35, 12.31], [-3.81, 3.65, 13.12], [-0.74, 0.27, 13.12], [-3.0, 1.27, 14.0], [-1.57, 4.74, 13.99], [-3.73, 5.63, 14.88], [-0.86, 2.34, 14.78], [-0.07, 4.04, 14.78], [-0.09, 0.66, 14.84], [-1.5, 6.72, 15.86], [-3.04, 3.24, 15.66], [-0.88, 4.35, 16.43], [-3.74, 0.93, 16.47], [-1.57, 1.93, 17.48], [-3.1, 5.39, 17.44], [-2.34, 0.27, 17.61], [-2.43, 3.64, 17.32], [-3.86, 3.32, 18.57], [-1.3, 6.57, 19.35], [-3.51, 0.94, 18.96], [-1.4, 3.94, 18.82], [-10.71, 3.35, 7.52], [-12.04, 6.74, 7.52], [-11.32, 1.64, 7.38], [-11.42, 5.02, 7.38], [-12.92, 4.32, 8.17], [-9.82, 0.94, 8.17], [-12.14, 2.0, 8.99], [-10.6, 5.39, 8.99], [-12.86, 6.37, 9.87], [-9.88, 2.99, 9.87], [-9.1, 4.68, 9.84], [-9.1, 1.3, 9.84], [-10.63, 0.6, 10.64], [-12.11, 3.98, 10.64], [-9.84, 5.05, 11.51], [-12.9, 1.67, 11.51], [-10.58, 2.66, 12.31], [-12.16, 6.04, 12.31], [-11.37, 0.97, 12.31], [-11.37, 4.35, 12.31], [-12.9, 3.65, 13.12], [-9.84, 0.27, 13.12], [-12.19, 1.36, 13.96], [-10.61, 4.73, 13.96], [-12.94, 5.74, 14.73], [-9.86, 2.34, 14.79], [-9.06, 4.03, 14.76], [-9.06, 0.65, 14.8], [-10.69, 0.02, 15.42], [-12.11, 3.44, 15.51], [-9.75, 4.48, 16.39], [-12.93, 1.25, 16.43], [-10.6, 2.24, 17.28], [-12.19, 5.62, 17.08], [-11.33, 0.55, 17.05], [-11.35, 3.93, 17.08], [-12.8, 3.47, 18.11], [-9.77, -0.11, 17.78], [-11.97, 0.84, 18.79], [-10.64, 4.57, 18.71], [-9.87, 1.0, 31.03], [-7.65, 0.0, 30.39], [-12.98, 4.47, 30.45], [-8.7, 3.09, 30.28], [-10.74, 5.57, 29.92], [-2.41, 1.1, 30.02], [-4.95, 0.71, 29.62], [-0.26, 6.64, 29.35], [-11.72, 2.29, 29.74], [-3.02, 5.43, 29.44], [-5.85, 4.43, 28.94], [-1.11, 3.22, 29.19], [-3.66, 2.9, 29.02], [-6.98, 1.98, 28.88], [-8.45, 5.14, 28.7], [-9.34, 1.02, 28.42], [-10.15, 3.51, 28.25], [-11.73, 0.22, 28.07], [-12.49, 4.41, 27.86], [-13.4, 1.89, 27.65], [-1.24, 5.2, 27.56], [-4.55, 6.29, 27.53], [-7.07, 6.68, 27.32], [-2.35, 0.89, 27.26], [-5.16, 2.08, 27.02], [-10.11, 5.6, 26.76], [-7.99, 3.18, 26.72], [-3.38, 4.18, 26.77], [-5.89, 4.65, 26.34], [-11.12, 2.19, 26.18], [-13.29, 6.6, 26.11], [-9.0, 0.79, 25.79], [-0.59, 3.25, 25.63], [-11.99, 4.59, 25.37], [-1.91, 5.65, 25.29], [-3.17, 2.27, 25.24], [-6.73, 1.2, 25.16], [-4.47, 6.67, 24.91], [-9.72, 4.19, 24.69], [-5.43, 3.23, 24.4], [-7.58, 5.6, 24.35], [-12.82, 1.25, 24.16], [-1.73, 0.8, 23.78], [-10.72, 6.55, 23.78], [-8.56, 2.23, 23.77], [-13.57, 5.44, 23.52], [-2.74, 4.31, 23.19], [-11.68, 3.31, 23.19], [-0.55, 2.85, 23.01], [-3.84, 1.87, 22.97], [-5.29, 5.32, 22.92], [-6.21, 1.09, 22.59], [-7.0, 3.68, 22.48], [-8.54, 0.12, 22.29], [-9.36, 4.4, 21.97], [-10.21, 1.77, 21.93], [-11.73, 5.28, 21.62], [-1.52, 6.26, 21.67], [-3.99, 6.67, 21.27], [-12.89, 0.87, 21.51], [-2.19, 2.07, 20.98], [-6.83, 5.73, 20.81], [-4.85, 3.39, 21.16], [-0.22, 4.12, 20.97], [-2.8, 4.61, 20.37], [-7.96, 2.25, 20.55], [-10.05, 6.68, 20.19], [-5.65, 1.29, 19.81], [-11.36, 2.94, 20.13], [-8.54, 4.67, 19.34], [-12.74, 5.56, 19.33], [-0.2, 1.95, 19.37]], "largest_force_eV_per_A": 0.06}, "notes_on_the_results": {"warnings": ["The joined cell has rearranged, moving an atom of Ni in Ni₃C by 1.4 Å, and another search could end elsewhere."]}, "run_times": ["structure search with the learned potential PET-MAD and D3 (192 atoms): 844 s on 16 vCPUs (Intel Xeon).", "r²SCAN+rVV10 relaxation of a slab in our DFT code, 7 runs (72 to 192 atoms): 101 to 1,665 s each on 16 vCPUs (AMD EPYC, Intel Xeon).", "r²SCAN+rVV10 single point of a slab in our DFT code, 3 runs (192 atoms): 389 to 618 s each on 60 vCPUs (AMD EPYC, Intel Xeon).", "r²SCAN+rVV10 single point of a slab in our DFT code, 4 runs (72 to 120 atoms): 76 to 409 s each on 16 vCPUs (AMD EPYC, Intel Xeon)."]}